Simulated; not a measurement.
{"formula": "PrN", "space_group": "Fm-3m", "property": "dielectric response", "method": {"name": "r²SCAN perturbation theory, at 0 K", "program": "our DFT code", "known_error": "In our tests against measurements, in r²SCAN, electronic permittivities were typically 5% off (81 crystals), but no tested crystal had 4f in the core without being an oxide."}, "notes": ["In our runs in r²SCAN the transverse optical mode of such rare-earth nitrides was soft, and imaginary in LaN, NdN and SmN, whose measured structures are cubic. Other calculations also find cubic LaN unstable at 0 K, but stable at 500 K (Chen et al., arXiv:2104.12879). So the real mode may be much stiffer at room temperature, and any value that rests on it is doubtful.", "The remaining notes are on the crystal's structure and ground state.", "Pr is calculated as trivalent, with its 4f electrons held in the core, so their moment and levels are left out. Its PAW file is pslibrary's, regenerated with an added f projector that was set by agreement with VASP."], "caution": "Some of these results are doubtful; see the notes after them.", "values": {"static_permittivity": null, "electronic_permittivity": null, "ionic_permittivity": null, "refractive_index": null, "principal_refractive_indices": null, "birefringence": null, "reflectance_below_the_gap": null, "electronic_polarisability_Å3_per_formula_unit": null, "static_permittivity_tensor": null, "electronic_permittivity_tensor": null, "born_charges_e": null, "infrared_active_frequencies_cm-1": null, "permittivity_that_each_adds": null, "other_optical_frequencies_cm-1": null, "highest_polar_longitudinal_frequency_cm-1": null}, "structure": {"cell": {"a": 5.216}, "sites": [["Pr", "4a", 0, 0, 0], ["N", "4b", 0.5, 0.5, 0.5]], "relaxed_in": "r²SCAN", "starting_structure": "a measured one from the Crystallography Open Database"}, "ground_state": {"method": "r²SCAN", "program": "our DFT code", "energy_above_hull_meV_per_atom": 0, "magnetic_order_without_4f_moments": "none"}, "notes_on_the_results": {"notes": ["The numbers that follow are only as calculated, and are too unsure to count as results. In r²SCAN the gap is only 0.10 eV, just under our limit of 0.1 eV, below which the response to a field may not be converged.", "Electronic permittivity ε∞, with the ions held: 25.68. Well below the gap and above the vibrations, the mean gives a refractive index of 5.068. The least direct gap is only 0.15 eV in r²SCAN, whose gaps are usually too narrow, so the electronic permittivity and the figures that grow with it may be too large. In our tests r²SCAN's ε∞ was 7% above measurement in GaAs, but 29% in Cu₂O, whose band edge has d states.", "Born charges in e, as means over directions: Pr +5.91, N −5.91.", "The static permittivity is too unsure to count as a result. A vibration at Γ is imaginary, at 210i cm⁻¹, so in r²SCAN the crystal would distort, unless zero-point motion or heat holds it. The ions' response holds only at a minimum. Moving the atoms along the vibration at 210i cm⁻¹ would lower the space group to I4mm, R3m or Imm2, or further, depending on how its components are combined. From the electrons and the real vibrations alone, the static permittivity would be 25.7. That leaves out a polar vibration that came out imaginary or at zero, so a real crystal's value may be far higher for a field along that vibration's dipole.", "Optical vibrations at Γ, without the longitudinal shift, in cm⁻¹: 210i* (×3). Those marked * are infrared-active. With the field that a long polar wave brings, the highest frequency in any direction is 322 cm⁻¹.", "The remaining notes are on the crystal's structure and ground state.", "In r²SCAN, a gap as narrow as this crystal's is often half the real one, or less."]}, "run_times": {"this_property": ["Our DFT code, r²SCAN DFPT Γ-point phonons, permittivity and Born charges with their ground state (2 atoms, 1,024 k-points, 6,776-point non-uniform k-mesh for the field's response in a reduced basis): 3.4 min on 4 vCPUs (Intel Xeon)."]}}